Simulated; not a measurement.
{"material": "Rh(111) on Pd-ended PdCoO₂(0001) (delafossite structure)", "family": "metal films on metallic oxides", "design": {"metal": "Rh(111)", "substrate": "PdCoO2(0001):Pd"}, "interface": "Rh(111) on Pd-ended PdCoO₂(0001) (delafossite structure)", "metal_structure": "fcc", "model": "A clean film on a clean face, at 0 K. It is strained to a common cell with at least six of its atoms to a layer, and never to a smaller one or a multiple of that, even where the two lattices match, so it usually meets the face at many different sites. The work of adhesion is the work to part them, or twice the metal's surface energy if that is less. The contact angle follows from it by the Young–Dupré equation.", "method": "r²SCAN+rVV10 with PAW at 450 eV, in the DFT code. The learned potential PET-MAD searched for the face's reconstruction and the film's placing, and DFT relaxed the lowest that it found, with the ceramic's lower half held and the film's outer layers rigid. There is no dipole correction. Each material's crystal and surface energy, and an insulator's band edges, were calculated once beforehand, and aren't among this design's timed runs.", "check_against_measurements": {"summary": "No measurement of wetting was found for these crystals, so the values are unchecked. On insulating oxides and halides, the same method's changes were 0.73 J/m² off, against 0.84 for predicting none.", "properties": {}}, "warnings": ["This face's ending names its highest atoms, or an ionic crystal's highest cation, which needn't make up its whole outer plane."], "caution": "Some of these results are doubtful; see the notes after them.", "work_of_adhesion_J_per_m2": 4.53, "work_to_part_J_per_m2": 4.53, "work_to_part_before_sides_relax_J_per_m2": 4.6, "work_to_part_by_PET_MAD_J_per_m2": 3.92, "given_back_as_sides_relax_J_per_m2": {"film": 0.04, "ceramic": 0.03}, "contact_angle_degrees": 46, "metal_surface_energy_J_per_m2": 2.67, "ceramic_surface_energy_mean_of_both_faces_J_per_m2": 2.5, "first_layer_above_highest_ceramic_atom_angstrom": 2.27, "first_layer_to_nearest_ceramic_atom": {"Rh–Pd": {"least_angstrom": 2.43, "mean_angstrom": 2.54, "film_atoms": 7, "film_atoms_near_the_least": 7, "near_means_within_angstrom": 0.35}, "Rh–O": {"least_angstrom": 4.49, "mean_angstrom": 4.5, "film_atoms": 7, "film_atoms_near_the_least": 7, "near_means_within_angstrom": 0.35}, "Rh–Co": {"least_angstrom": 5.34, "mean_angstrom": 5.44, "film_atoms": 7, "film_atoms_near_the_least": 7, "near_means_within_angstrom": 0.35}}, "in_the_top_angstrom_of_a_cell_of_the_bare_face": "1 Pd", "area_angstrom2": 48.0, "film_principal_strains": [0.0504, 0.0504], "angle_as_laid_between_film_shortest_in_plane_bond_and_face_shortest_repeat_degrees": 21.8, "k_mesh": [4, 4, 1], "crystals": ["PdCoO₂ is indexed in R-3m, with a = 2.814 Å, c = 17.721 Å, as DFT relaxed it. It started from the Materials Project's entry mp-18919, which PET-MAD relaxed first."], "structure_relaxed_by_PET_MAD": {"cell_angstrom": [[-7.034, 2.437, 0.0], [-5.627, -4.873, 0.0], [0.0, 0.0, 29.55]], "elements": ["Pd", "Pd", "Pd", "Pd", "Pd", "Pd", "Pd", "O", "O", "O", "O", "O", "O", "O", "Co", "Co", "Co", "Co", "Co", "Co", "Co", "O", "O", "O", "O", "O", "O", "O", "Pd", "Pd", "Pd", "Pd", "Pd", "Pd", "Pd", "O", "O", "O", "O", "O", "O", "O", "Co", "Co", "Co", "Co", "Co", "Co", "Co", "O", "O", "O", "O", "O", "O", "O", "Rh", "Rh", "Rh", "Rh", "Rh", "Rh", "Rh", "Rh", "Rh", "Rh", "Rh", "Rh", "Rh", "Rh", "Rh", "Rh", "Rh", "Rh", "Rh", "Rh", "Rh", "Rh", "Rh", "Rh", "Rh", "Rh", "Rh", "Rh"], "positions_angstrom": [[-8.397, -3.286, 15.364], [-7.029, -0.748, 15.371], [-5.687, -3.212, 15.381], [-4.228, -0.809, 15.297], [-9.898, -0.824, 15.386], [-1.413, -0.87, 15.371], [-5.562, 1.658, 15.355], [-8.432, -3.252, 13.274], [-7.037, -0.794, 13.276], [-5.638, -3.244, 13.277], [-4.224, -0.81, 13.248], [-9.858, -0.816, 13.279], [-1.408, -0.815, 13.275], [-5.621, 1.634, 13.27], [-9.848, -2.434, 12.318], [-8.447, 0.003, 12.319], [-7.037, -2.431, 12.32], [-5.631, 0.007, 12.311], [-4.227, -2.437, 12.315], [-2.814, 0.001, 12.312], [-7.038, 2.441, 12.322], [-4.219, 0.816, 11.353], [-8.442, -1.62, 11.357], [-7.033, -4.056, 11.358], [-5.631, -1.619, 11.355], [-11.257, -1.626, 11.358], [-2.818, -1.625, 11.355], [-7.041, 0.819, 11.357], [-4.22, 0.812, 9.357], [-8.441, -1.624, 9.357], [-7.034, -4.061, 9.357], [-5.627, -1.624, 9.357], [-11.255, -1.624, 9.357], [-2.814, -1.624, 9.357], [-7.034, 0.812, 9.357], [-4.215, 0.807, 7.378], [-8.435, -1.63, 7.378], [-7.028, -4.067, 7.378], [-5.622, -1.63, 7.378], [-11.249, -1.63, 7.378], [-2.808, -1.63, 7.378], [-7.028, 0.807, 7.378], [-8.434, -3.255, 6.389], [-7.027, -0.819, 6.389], [-5.62, -3.255, 6.389], [-4.214, -0.819, 6.389], [-9.841, -0.819, 6.389], [-1.4, -0.819, 6.389], [-5.62, 1.618, 6.389], [-9.841, -2.443, 5.5], [-8.434, -0.006, 5.5], [-7.027, -2.443, 5.5], [-5.62, -0.006, 5.5], [-4.213, -2.443, 5.5], [-2.807, -0.006, 5.5], [-7.027, 2.43, 5.5], [-14.199, -2.042, 17.608], [-12.04, -3.876, 17.637], [-16.806, -3.139, 17.727], [-14.537, -4.827, 17.61], [-19.371, -4.285, 17.633], [-11.532, -1.067, 17.63], [-16.513, -0.351, 17.614], [-14.841, -0.583, 19.744], [-12.589, -2.33, 19.738], [-17.441, -1.614, 19.752], [-15.164, -3.369, 19.749], [-12.991, -5.165, 19.751], [-17.8, -4.439, 19.756], [-9.942, -1.267, 19.751], [-8.363, -1.522, 21.863], [-13.187, -0.826, 21.863], [-10.976, -2.567, 21.863], [-15.8, -1.87, 21.863], [-13.589, -3.611, 21.863], [-18.412, -2.915, 21.863], [-16.202, -4.655, 21.863], [-14.192, -2.103, 24.05], [-11.981, -3.843, 24.05], [-16.804, -3.147, 24.05], [-14.594, -4.887, 24.05], [-19.417, -4.191, 24.05], [-11.579, -1.058, 24.05], [-16.402, -0.362, 24.05]]}, "structure_relaxed_by_DFT": {"cell_angstrom": [[-7.034, 2.437, 0.0], [-5.627, -4.873, 0.0], [0.0, 0.0, 29.55]], "elements": ["Pd", "Pd", "Pd", "Pd", "Pd", "Pd", "Pd", "O", "O", "O", "O", "O", "O", "O", "Co", "Co", "Co", "Co", "Co", "Co", "Co", "O", "O", "O", "O", "O", "O", "O", "Pd", "Pd", "Pd", "Pd", "Pd", "Pd", "Pd", "O", "O", "O", "O", "O", "O", "O", "Co", "Co", "Co", "Co", "Co", "Co", "Co", "O", "O", "O", "O", "O", "O", "O", "Rh", "Rh", "Rh", "Rh", "Rh", "Rh", "Rh", "Rh", "Rh", "Rh", "Rh", "Rh", "Rh", "Rh", "Rh", "Rh", "Rh", "Rh", "Rh", "Rh", "Rh", "Rh", "Rh", "Rh", "Rh", "Rh", "Rh", "Rh"], "positions_angstrom": [[-8.401, -3.294, 15.357], [-7.009, -0.761, 15.361], [-5.687, -3.218, 15.378], [-4.215, -0.798, 15.311], [-9.891, -0.807, 15.379], [-1.393, -0.878, 15.368], [-5.556, 1.671, 15.356], [-8.429, -3.248, 13.275], [-7.032, -0.792, 13.275], [-5.631, -3.241, 13.283], [-4.22, -0.807, 13.245], [-9.854, -0.811, 13.282], [-1.404, -0.809, 13.28], [-5.619, 1.635, 13.273], [-9.844, -2.429, 12.317], [-8.44, 0.006, 12.318], [-7.032, -2.428, 12.319], [-5.625, 0.009, 12.309], [-4.221, -2.432, 12.314], [-2.81, 0.004, 12.312], [-7.032, 2.444, 12.324], [-4.215, 0.82, 11.349], [-8.439, -1.617, 11.354], [-7.028, -4.053, 11.355], [-5.629, -1.618, 11.35], [-11.254, -1.623, 11.355], [-2.814, -1.623, 11.35], [-7.037, 0.822, 11.354], [-4.22, 0.812, 9.357], [-8.441, -1.624, 9.357], [-7.034, -4.061, 9.357], [-5.627, -1.624, 9.357], [-11.255, -1.624, 9.357], [-2.814, -1.624, 9.357], [-7.034, 0.812, 9.357], [-4.215, 0.807, 7.378], [-8.435, -1.63, 7.378], [-7.028, -4.067, 7.378], [-5.622, -1.63, 7.378], [-11.249, -1.63, 7.378], [-2.808, -1.63, 7.378], [-7.028, 0.807, 7.378], [-8.434, -3.255, 6.389], [-7.027, -0.819, 6.389], [-5.62, -3.255, 6.389], [-4.214, -0.819, 6.389], [-9.841, -0.819, 6.389], [-1.4, -0.819, 6.389], [-5.62, 1.618, 6.389], [-9.841, -2.443, 5.5], [-8.434, -0.006, 5.5], [-7.027, -2.443, 5.5], [-5.62, -0.006, 5.5], [-4.213, -2.443, 5.5], [-2.807, -0.006, 5.5], [-7.027, 2.43, 5.5], [-14.211, -2.047, 17.615], [-12.031, -3.886, 17.646], [-16.821, -3.159, 17.734], [-14.567, -4.834, 17.632], [-19.38, -4.25, 17.653], [-11.528, -1.064, 17.638], [-16.486, -0.365, 17.633], [-14.836, -0.598, 19.754], [-12.589, -2.339, 19.742], [-17.438, -1.632, 19.762], [-15.177, -3.366, 19.757], [-12.98, -5.164, 19.761], [-17.804, -4.453, 19.769], [-9.956, -1.271, 19.76], [-8.371, -1.525, 21.848], [-13.195, -0.828, 21.848], [-10.984, -2.569, 21.848], [-15.807, -1.873, 21.848], [-13.597, -3.613, 21.848], [-18.42, -2.917, 21.848], [-16.209, -4.658, 21.848], [-14.2, -2.105, 24.035], [-11.989, -3.845, 24.035], [-16.812, -3.149, 24.035], [-14.602, -4.89, 24.035], [-19.425, -4.194, 24.035], [-11.587, -1.06, 24.035], [-16.41, -0.364, 24.035]]}, "notes_on_the_results": {"known_limit": "The work to part is the strained film's, while the metal's surface energy is the unstrained one. The contact angle, the cap on the work of adhesion and any interface energy therefore mix the two, and may be biased where the strain changes the film's area by over 5%, as it does in this cell. The size of that bias wasn't calculated. There is no Hubbard U, and no spin unless the metal is a magnet, so the oxide's metal ions at the cut face may be poorly described. "}, "run_times": ["search of a film's placings with PET-MAD (84 atoms): 35 s on 16 vCPUs (AMD EPYC).", "r²SCAN+rVV10 relaxation of a slab, 5 runs (28 to 84 atoms): 77 to 171 s each on 16 vCPUs (AMD EPYC, Intel Xeon)."]}